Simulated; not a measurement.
{"formula": "V4NiRh4", "space_group": "I4/mmm", "property": "electric field gradients and quadrupole couplings", "method": {"name": "r²SCAN", "program": "our DFT code", "known_error": "In our tests on 74 crystals, none a known magnet or with a U, 83 quadrupole couplings lay typically 10% from the measured ones, but small ones can be far off, and in four salts with nearly degenerate d orbitals Fe's Mössbauer splittings were mostly 1.6 to 3 times too large."}, "notes": ["The gradients are for atoms at rest. Vzz is the tensor's principal value of largest size. A coupling is the size of eQVzz/h, for the isotope's tabulated quadrupole moment Q (Stone, IAEA, INDC(NDS)-0833, 2021).", "The gradient at Ni is less sure than the known error says. In our repeats of gradients over 0.3 × 10²¹ V/m² that passed our other checks, our DFT code's and VASP's sizes differed by over a quarter at 17 of 48 sites of Ni and 12 of 44 of Ir, against 4% of all others.", "The remaining notes are on the crystal's structure and ground state.", "r²SCAN can give a metal moments that are too large, or that the real one lacks, and can choose the wrong order."], "caution": "Some of these results are doubtful; see the notes after them.", "values": {"sites": {"V": {"Vzz_1e21_V_per_m2": -0.6, "asymmetry": 0.76, "Vzz_axis": "towards a neighbouring Rh", "isotope": "51V", "quadrupole_coupling_size_MHz": 0.755, "highest_NQR_line_MHz": 0.152}, "Ni": {"Vzz_1e21_V_per_m2": -0.43, "asymmetry": 0.1, "isotope": "61Ni", "quadrupole_coupling_size_MHz": 1.67, "highest_NQR_line_MHz": 0.835}, "Rh": {"Vzz_1e21_V_per_m2": -3.53, "asymmetry": 0.28}}}, "structure": {"cell": {"a": 8.128, "c": 3.588}, "sites": [["V", "8i", 0.3227, 0, 0], ["Ni", "2a", 0, 0, 0], ["Rh", "8h", 0.3362, 0.3362, 0]], "relaxed_in": "r²SCAN", "starting_structure": "a calculated one from the Alexandria database"}, "ground_state": {"method": "r²SCAN", "program": "our DFT code", "energy_above_hull_meV_per_atom": 84, "magnetic_order": "antiferromagnetic"}, "notes_on_the_results": {"notes": ["By Löwdin's projections, V's d orbitals hold 3.86 electrons, and dxy + dx²−y² − (dxz + dyz)/2 − dz² is −0.04, with z along the axis of Vzz. These counts move charge from anions to cations, so they compare only between sites with like neighbours, and to about 0.03 electron. A positive imbalance makes Vzz more positive, but uneven p orbitals, which aren't counted, often outweigh it.", "At Ni and Rh, a coarser mesh of k-points may change the gradient by up to a quarter, or by 0.04 × 10²¹ V/m² where it is small.", "The gradients are those of the magnetic state, whose order, uneven filling of the orbitals or slight distortion can give a site a gradient or an asymmetry that the structure's symmetry forbids. Where it makes a site's atoms differ, the largest is given. Vzz runs from −0.60 to −0.48 at V. An NQR line leaves out the hyperfine field of that order, which would split it.", "The remaining notes are on the crystal's structure and ground state.", "In its magnetic order, a distortion strains the crystal by up to 0.3% and shifts atoms by up to 0.01 Å, which is averaged out in the structure that is given."]}, "run_times": {"this_property": ["Our DFT code, r²SCAN single point with electric field gradients, 2 runs (18 atoms, spin-polarised): 2.4 min (384 k-points) and 4.9 min (768 k-points) on 16 vCPUs (AMD EPYC).", "Our DFT code, r²SCAN single point (18 atoms, 640 k-points, spin-polarised): 6.2 min on 16 vCPUs (Intel Xeon).", "Together these used 3.6 vCPU-hours."]}}